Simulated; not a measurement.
{"formula": "CdC7H8P2O8N2·3H2O", "space_group": "P-1", "property": "a calculation that gave no result", "of": {"calculation": "the study of a defect", "settings": {"put": "vacancy", "on": "H", "light": true}}, "method": {"name": "the study of a defect, for the crystal as relaxed in r²SCAN+rVV10", "program": "VASP 6.6.1"}, "notes": ["The remaining notes are on the crystal's structure and ground state.", "The gap in r²SCAN+rVV10 is typically 20 to 30% too narrow, by our tests."], "structure": {"cell": {"a": 8.048, "b": 9.174, "c": 10.582, "alpha": 69.48, "beta": 70.54, "gamma": 70}, "sites": [["N", "2i", 0.0016, 0.3524, 0.3098], ["N", "2i", 0.2395, 0.6635, 0.4913], ["H", "2i", 0.0824, 0.8572, 0.6515], ["H", "2i", 0.0791, 0.4297, 0.2409], ["H", "2i", 0.1794, 0.487, 0.9393], ["H", "2i", 0.2242, 0.785, 0.4813], ["H", "2i", 0.2705, 0.1632, 0.9201], ["H", "2i", 0.26, 1.0039, 0.7069], ["H", "2i", 0.295, 0.2338, 0.4953], ["H", "2i", 0.3323, 0.947, 0.5714], ["H", "2i", 0.3789, 0.6238, 0.9807], ["H", "2i", 0.4452, 0.6843, 0.3129], ["H", "2i", 0.4564, 0.0482, 0.8722], ["H", "2i", 0.4818, 0.1356, 0.2908], ["H", "2i", 0.4981, 0.4003, 0.3058], ["H", "2i", 0.5229, 0.7215, 0.9293], ["Cd", "2i", 0.1804, 0.8752, 0.0834], ["C", "2i", 0.0197, 0.2061, 0.2769], ["C", "2i", 0.0271, 0.3173, 0.7037], ["C", "2i", 0.127, 0.5797, 0.5952], ["C", "2i", 0.148, 0.4182, 0.5962], ["C", "2i", 0.2818, 0.3561, 0.4931], ["C", "2i", 0.3687, 0.6017, 0.3903], ["C", "2i", 0.3948, 0.4474, 0.388], ["P", "2i", 0.0146, 0.7368, 0.8996], ["P", "2i", 0.2427, 0.0657, 0.2947], ["O", "2i", 0.0407, 0.8798, 0.9234], ["O", "2i", 0.0481, 0.1778, 0.6968], ["O", "2i", 0.0951, 0.6245, 0.202], ["O", "2i", 0.1473, 0.3244, 0.0018], ["O", "2i", 0.1984, 0.6012, 0.8971], ["O", "2i", 0.2336, 0.9727, 0.445], ["O", "2i", 0.306, 0.9612, 0.1957], ["O", "2i", 0.3249, 0.0637, 0.8903], ["O", "2i", 0.3535, 0.923, 0.6638], ["O", "2i", 0.3686, 0.1837, 0.2474], ["O", "2i", 0.4354, 0.6787, 0.0123]], "relaxed_in": "r²SCAN+rVV10", "starting_structure": "a measured one from the Crystallography Open Database"}, "ground_state": {"method": "r²SCAN+rVV10", "program": "our DFT code", "energy_above_hull_meV_per_atom": 146, "magnetic_order": "none"}, "notes_on_the_results": {"notes": ["The perfect supercell's relaxation ran out of time or didn't settle."]}, "run_times": {"this_calculation": ["Our DFT code, r²SCAN single point, 2 runs (74 atoms): 13 s (18 k-points) and 27 s (60 k-points) on 16 vCPUs (AMD EPYC).", "Our DFT code, r²SCAN single point with band energies, 3 runs (74 atoms): from 17 s (36 k-points, bands at 4 k-points) to 49 s (18 k-points, bands at 96 k-points) on 16 vCPUs (AMD EPYC), summing to 90 s.", "Our DFT code, HSE06 single point with band energies (74 atoms, 18 k-points, bands at 2 k-points): 6.0 min on 32 vCPUs (Intel Xeon).", "Our DFT code, r²SCAN DFPT Γ-point phonons, permittivity and Born charges with their ground state (74 atoms, 36 k-points, further k-points of its own for the field's response): 8.7 min on 16 vCPUs (AMD EPYC)."]}}